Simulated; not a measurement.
{"title": "A matched pair for the selective deposition of Ru: Ru(tmm)(CO)₃, with aniline as the inhibitor, on Ru(0001) and on bare HfO₂", "precursor": "Ru(tmm)(CO)₃ [tricarbonyl(trimethylenemethane)ruthenium]", "inhibitor": "aniline", "co-reactant": "H₂ [hydrogen]", "series": ["Selective deposition: Ru(tmm)(CO)₃ [tricarbonyl(trimethylenemethane)ruthenium], after aniline, on two surfaces. The first is bare Ru(0001), and the second is each member in turn"], "method": "Plane-wave PAW DFT, on periodic slabs. Learned potentials quenched any glass and proposed the poses and paths, and r²SCAN+rVV10 refined the lowest, so it gives the structures, bond lengths and charges. The other functionals' energies are single points on those structures, with hybrids only where the slab has a gap. A lower pose or path may exist, and only a few sorts of first reaction were searched. On a layer those were up to three sorts at what is left of the surface, and one attack on the inhibitor.", "known_errors": "Such calculations failed our test of whether they predict a measured selectivity. A kinetic rule, which we fixed beforehand, turned their energies into a call of growth on one surface, on the other, or with no selectivity. It was right for 22 of 50 published cases (44%), where always saying “no selectivity” is right for 25. Of the 25 selective cases it got 6 and had 3 backwards, and it called 9 of the other 25 selective. Where all the functionals agreed it was right for 19 of 38. On 24 further cases it got 11, as does that same guess. This tests the slabs, the energies and that rule together, and says nothing of any one energy's accuracy. The simpler comparisons of rates that are given here weren't tested themselves, and neither they nor the methods' agreement should be read as a forecast of whether or where a film grows. Each surface is one small, ideal patch, which is taken to stay as it is. A rate is that of the most reactive site that was found, however scarce, so a face with few such sites can seem as reactive as one with many. Steps, grain boundaries, dirt, later reactions, the precursor's decomposition in the gas and the growth of nuclei are left out, so a ratio of first steps' rates isn't a film's selectivity. This method's transition states missed our check against measurements: r²SCAN+rVV10 put 18 of 19, mostly of small molecules on silicon and metals, lower against the gas than experiments do, and was off by 0.38 eV on average (76% of their mean size, or 3.7 decades in a rate at 250 °C), and rev-vdW-DF2 by 0.30 eV (59%). A second check judged r²SCAN+rVV10's mean errors by pass marks that we fixed beforehand. Its measurements are mostly of small molecules, and its desorptions mostly of weakly bound ones, near 200 K. The 55 free-energy barriers to desorption from metals were 22% off, mostly too high, which passes, but is no better than guessing one value for all (rev-vdW-DF2 was 30% off, mostly too low, and misses). Without Au and Ag r²SCAN+rVV10's error is 32%, which would miss. The 31 on bare oxides and graphite were 18% off, which passes (rev-vdW-DF2 was 29% off, and misses). The 20 prefactors of desorption were 1.5 decades off, mostly too high, which only just passes, but is no better than guessing one value for all. The 16 free-energy barriers to a first reaction on metals were 26% off, mostly too low, which misses (rev-vdW-DF2 was 26% off, mostly too low, and misses). The 14 free-energy barriers to a layer's decomposition on metals were 51% off, mostly too high, which misses, and is no better than guessing one value for all (rev-vdW-DF2 was 50% off, and misses). The worst was four times too high, in a perfect layer that left its fragments no free site, and 3 more layers gave no value. The 10 chances that a precursor reacts at a collision were 4.2 decades off, too high in 8, which misses, and is no better than guessing one value for all (rev-vdW-DF2 was 4.0 decades off, too high in 8, and misses). About half of those references are our estimates from the dose that saturates a face, whereas the calculation is for its best site. The 12 chances that H₂ or CH₄ reacts at a collision with a metal were 1.6 decades off, too high in 12, which passes (rev-vdW-DF2 was 1.0 decades off, too high in 10, and passes). The 43 full layers' densities were 27% off, which misses. On metals the outcome was right for 42 of 43 molecules that react on heating, and 18 of 27 that leave whole, which misses. Another 5 of its slowest cases hadn't ended. No rate was checked for a precursor of Mo, Ru or Hf, on a native oxide, or for any precursor on a layer.", "definitions": "Energies are electronic ones, in eV, with no zero-point term. A binding energy, a top and a reaction energy count from the surface and the molecule apart, and are negative where they lie lower. A reaction's top is its highest saddle, or what stands in for one, and its products may lie higher still. Its barrier is that top above the whole molecule's bound state, as it's given. No barrier was searched between that state and the gas or a path's start, so the desorption barrier is taken as the binding's size. A reaction's values are those of the site where its path was followed, and its product may lie lower at another. A table of the fastest reaction's rates takes each method's own fastest at each temperature. But on a layer each reaction's way in from the gas was followed too, and gives the top where it's the harder step. A layer's loss counts from the intact layer, with any co-reactant apart. It's that of one of the better-held molecules, so a weaker one may go sooner, and the last ones later. A method that has no value for it is given r²SCAN+rVV10's in the fates. Those and the uptakes are a freshly dosed layer's, before any co-reactant. A star marks what is bound to the surface, and ·H a molecule or ligand that has taken up a hydrogen.", "rates": {"about": "Rates are by transition-state theory, from each named method's energies on r²SCAN+rVV10's structures, with a value for each temperature. The spread is the range of the methods' logarithms. rev-vdW-DF2 and optB88-vdW are close kin, so their agreement shows little. Gases are ideal, with their translation, rigid rotation, symmetry number and spin. Calculated vibrations are r²SCAN+rVV10's harmonic ones, of the whole molecule and of the surface's light atoms that it engages. A small imaginary one counts as real, and any under 50 cm⁻¹ is raised to that. Estimated vibrations come from a rule of ours, which turns a gas's rigid motions into soft vibrations and is fitted to calculated ones, so their prefactors are only typical ones. On 919 calculated states, most of them outside that fit, it misses the free energy's thermal part by 12% on average (about 13-fold in a rate at 280 °C), and by far more with bulky ligands, so it's shifted to match a like calculated state where there is one. For a bulky precursor that is bonded or reacting on an insulator's layer, that shift instead comes from fits of ours to how tightly its structure is held, made on about 4,000 calculated states. With each face left out in turn, they miss those states' thermal part by 5% on average (about threefold in a rate at 250 °C). They're less sure in the most crowded states, and at a top that is no saddle. On a conductor's layer the same fits are used, and are less sure, since they were made on insulators. They're corrected there by half of their mean miss on the clean face, for that precursor or else for others. Every site is taken to cover 0.2 nm², to match the calculated one, to ignore its neighbours and to trap each molecule that strikes it while it's empty. Desorption follows from that by detailed balance. “At once” marks a constant over kT/h, about 10¹³ s⁻¹, where this theory fails and no spread is given. A reaction's rate is how fast an unreacted site is converted for good, if that were its only reaction. A product can fall back until its by-product leaves, or until a further step uses it up, which is assumed to take a second. Only the time that a site spends unreacted is counted, so a rate can exceed that step's. A layer's group that leaves as a molecule counts as lost only once it's in the gas. An H atom that splits off an arriving molecule on a metal is assumed not to return. The rate includes the wait for a molecule, so it can't exceed the collisions, and methods that all reach that limit may still differ on the barrier. Tunnelling, other conformers and a weakly bound molecule's free gliding are left out, so the spread isn't the whole error. These are single steps on an ideal face, and not rates of growth.", "celsius": [150, 250, 350], "pressures_Pa": {"precursor": 10, "inhibitor": 100, "co-reactant": 100}}, "surfaces": {"Ru(0001)": {"is": "bare Ru(0001)", "work_function_eV": {"r²SCAN+rVV10": 5.15}}, "bare HfO₂": {"is": "bare amorphous HfO₂", "note": "This is one patch of 1.2 nm² of one glass, whose sites differ from each other and from other patches'.", "slab's_band_edges_from_the_vacuum_eV": {"r²SCAN+rVV10": {"highest_filled": -7.09, "lowest_empty": -2.8}, "HSE06-D3(BJ)": {"highest_filled": -7.79, "lowest_empty": -2.43}}}}, "precursor_on_the_clean_surfaces": {"Ru(0001)": {"cell": "1.01 nm², 64 atoms before the gas, 3×3 k-points and 540 eV", "doubts": ["Some of these results are doubtful; see the notes after them."], "whole_molecule": {"held_by": "10 bonds between its C and the face's Ru, 3 bonds between its Ru and the face's Ru and 1 bond between its O and the face's Ru", "shortest_distances_Å": {"its C to the face's Ru": 2.0, "its Ru to the face's Ru": 2.66, "its O to the face's Ru": 2.19}, "its_most_stretched_bond": "Ru–C, by 61%", "bader_charge_of_the_bound_molecule_e": -1.39, "binding_energy_eV": {"r²SCAN+rVV10": -4.17, "rev-vdW-DF2": -3.54, "optB88-vdW": -3.2, "spread": "0.97 eV (23%)"}, "vibrations": "calculated", "desorption": {"log10_prefactor_per_second_at_250_C": 18.9, "log10_rate_constant_per_second": {"r²SCAN+rVV10": [-32.3, -22.5, -15.8], "rev-vdW-DF2": [-24.7, -16.3, -10.7], "optB88-vdW": [-20.7, -13.1, -8.0], "spread": [11.6, 9.4, 7.8]}}}, "fastest_reaction_by_r²SCAN+rVV10_at_250_C": {"equation": "Ru(tmm)(CO)₃ → C₇H₅O₃Ru* + H*, by C–H scission", "doubts": ["Its top is the highest structure on the lowest way through all that DFT's search calculated, and may be no true saddle.", "Some of these results are doubtful; see the notes after them."], "sort": "scission of one of its C–H bonds", "lengths_at_its_top_Å": {"C–H, parting": 1.57}, "bader_charge_of_the_gas's_atoms_at_its_end_e": -1.74, "barrier_eV": {"r²SCAN+rVV10": 0.26, "rev-vdW-DF2": 0.26, "optB88-vdW": 0.31, "spread": "0.05 eV (19%)"}, "top_eV": {"r²SCAN+rVV10": -3.91, "rev-vdW-DF2": -3.27, "optB88-vdW": -2.89, "spread": "1.02 eV (26%)"}, "reaction_energy_eV": {"r²SCAN+rVV10": -4.55, "rev-vdW-DF2": -3.88, "optB88-vdW": -3.49, "spread": "1.06 eV (23%)"}, "vibrations": "calculated", "log10_prefactor_per_second_at_250_C": 13.1, "notes_on_the_results": {"doubts": ["An approximate top stands in for its transition state, so its rate is rough."]}}, "log10_rate_of_the_fastest_reaction_per_site_per_second": {"r²SCAN+rVV10": [4.2, 4.2, 4.1], "rev-vdW-DF2": [4.2, 4.2, 4.1], "optB88-vdW": [4.2, 4.2, 4.1], "spread": [0.0, 0.0, 0.0]}, "other_reactions": [{"equation": "Ru(tmm)(CO)₃ → Ru(tmm)(CO)₂* + CO*", "doubts": ["Some of these results are doubtful; see the notes after them."], "r²SCAN+rVV10": {"top_eV": -3.94, "reaction_energy_eV": -4.26}, "notes_on_the_results": {"doubts": ["At 250 °C its product mostly falls back.", "Its top has no imaginary vibration among the atoms that were moved, so it's very flat, or needs more of the face to move.", "Its reaction energy is that of a lower form of the product, to which no way was calculated."]}}], "notes_on_the_results": {"doubts": ["The bound molecule has a bond far longer than in the gas (Ru–C, by 61%), so it's only loosely called whole. Its binding, and the barriers that count from it, are those of a molecule that has already opened or partly come apart."]}}, "bare HfO₂": {"cell": "1.19 nm², 93 atoms before the gas, 1×1 k-points and 540 eV", "doubts": ["Some of these results are doubtful; see the notes after them."], "whole_molecule": {"held_by": "1 bond between its C and the face's Hf, 1 bond between its Ru and the face's O and 1 bond between its O and the face's Hf", "shortest_distances_Å": {"its C to the face's Hf": 2.41, "its Ru to the face's O": 2.11, "its O to the face's Hf": 2.4}, "its_most_stretched_bond": "Ru–C, by 69%", "bader_charge_of_the_bound_molecule_e": -0.01, "binding_energy_eV": {"r²SCAN+rVV10": -1.24, "rev-vdW-DF2": -0.82, "optB88-vdW": -1.11, "HSE06-D3(BJ)": -1.22, "ωB97M-V": -1.16, "spread": "0.42 eV (34%)"}, "vibrations": "calculated", "desorption": {"log10_prefactor_per_second_at_250_C": 18.6, "log10_rate_constant_per_second": {"r²SCAN+rVV10": [4.4, 7.1, 8.9], "rev-vdW-DF2": [9.4, 11.2, 12.4], "optB88-vdW": [6.0, 8.4, 10.0], "HSE06-D3(BJ)": [4.7, 7.4, 9.1], "ωB97M-V": [5.4, 8.0, 9.7], "spread": [5.0, 4.1, 3.5]}}}, "fastest_reaction_by_r²SCAN+rVV10_at_250_C": {"equation": "Ru(tmm)(CO)₃ → RuC₇H₆O₃*, with new covalent bonds", "doubts": ["Some of these results are doubtful; see the notes after them."], "sort": "a reaction in which its C bonds to the face's O", "lengths_at_its_top_Å": {"C–O, forming": 2.01}, "bader_charge_of_the_gas's_atoms_at_its_end_e": -0.18, "barrier_eV": {"r²SCAN+rVV10": 0.32, "rev-vdW-DF2": 0.21, "optB88-vdW": 0.3, "HSE06-D3(BJ)": 0.42, "ωB97M-V": 0.38, "spread": "0.21 eV (66%)"}, "top_eV": {"r²SCAN+rVV10": -0.92, "rev-vdW-DF2": -0.61, "optB88-vdW": -0.81, "HSE06-D3(BJ)": -0.8, "ωB97M-V": -0.78, "spread": "0.31 eV (34%)"}, "reaction_energy_eV": {"r²SCAN+rVV10": -1.52, "rev-vdW-DF2": -1.08, "optB88-vdW": -1.23, "HSE06-D3(BJ)": -1.5, "ωB97M-V": -1.36, "spread": "0.44 eV (29%)"}, "vibrations": "calculated", "log10_prefactor_per_second_at_250_C": 12.7, "notes_on_the_results": {"doubts": ["By r²SCAN+rVV10 at 250 °C its product mostly falls back, so its rate rests on the assumed further step, and would be higher if that is quicker."]}}, "log10_rate_of_the_fastest_reaction_per_site_per_second": {"r²SCAN+rVV10": [1.6, -1.5, -2.5], "rev-vdW-DF2": [-3.3, -5.6, -4.8], "optB88-vdW": [-1.6, -2.7, -2.4], "HSE06-D3(BJ)": [1.6, -1.6, -3.2], "ωB97M-V": [0.0, -2.9, -2.5], "spread": [4.9, 4.1, 2.4]}, "other_reactions": [{"equation": "Ru(tmm)(CO)₃ → Ru(tmm)(CO)₂* + CO", "r²SCAN+rVV10": {"top_eV": 0.14, "reaction_energy_with_the_by_product_in_the_gas_eV": -0.27}}], "notes_on_the_results": {"doubts": ["The bound molecule has a bond far longer than in the gas (Ru–C, by 69%), so it's only loosely called whole. Its binding, and the barriers that count from it, are those of a molecule that has already opened or partly come apart."]}}}, "inhibitor_on_the_clean_surfaces": {"Ru(0001)": {"cell": "1.01 nm², 64 atoms before the gas, 3×3 k-points and 510 eV", "whole_molecule": {"held_by": "3 bonds between its C and the face's Ru and 1 bond between its N and the face's Ru", "shortest_distances_Å": {"its C to the face's Ru": 2.15, "its N to the face's Ru": 2.21}, "its_most_stretched_bond": "C–C, by 4%", "bader_charge_of_the_bound_molecule_e": -0.29, "binding_energy_eV": {"r²SCAN+rVV10": -3.48, "rev-vdW-DF2": -3.03, "optB88-vdW": -2.75, "spread": "0.73 eV (21%)"}, "vibrations": "calculated", "desorption": {"log10_prefactor_per_second_at_250_C": 19.0, "log10_rate_constant_per_second": {"r²SCAN+rVV10": [-22.2, -14.3, -8.9], "rev-vdW-DF2": [-16.8, -10.0, -5.3], "optB88-vdW": [-13.5, -7.2, -3.0], "spread": [8.7, 7.1, 5.9]}}}, "fastest_reaction_by_r²SCAN+rVV10_at_250_C": {"equation": "aniline → NHPh* + H*, by N–H scission", "doubts": ["Some of these results are doubtful; see the notes after them."], "sort": "scission of its N–H bond", "lengths_at_its_top_Å": {"N–H, parting": 1.45}, "bader_charge_of_the_gas's_atoms_at_its_end_e": -1.01, "barrier_eV": {"r²SCAN+rVV10": 0.95, "rev-vdW-DF2": 0.91, "optB88-vdW": 0.94, "spread": "0.04 eV (4%)"}, "top_eV": {"r²SCAN+rVV10": -2.53, "rev-vdW-DF2": -2.12, "optB88-vdW": -1.8, "spread": "0.73 eV (29%)"}, "reaction_energy_eV": {"r²SCAN+rVV10": -3.47, "rev-vdW-DF2": -3.03, "optB88-vdW": -2.73, "spread": "0.74 eV (21%)"}, "vibrations": "calculated and estimated", "log10_prefactor_per_second_at_250_C": 13.3, "notes_on_the_results": {"doubts": ["By r²SCAN+rVV10 at 250 °C its H could return within a second, so its rate holds only if that H is carried off.", "Its reaction energy is that of a lower form of the product, to which no way was calculated."]}}, "log10_rate_of_the_fastest_reaction_per_site_per_second": {"r²SCAN+rVV10": [4.1, 5.3, 5.3], "rev-vdW-DF2": [4.6, 5.3, 5.3], "optB88-vdW": [4.2, 5.3, 5.3], "spread": [0.5, 0.0, 0.0]}, "other_reactions": [{"equation": "aniline → C₆H₆N* + H*, by C–H scission", "r²SCAN+rVV10": {"top_eV": -2.55, "reaction_energy_eV": -3.14}}]}, "bare HfO₂": {"cell": "1.19 nm², 93 atoms before the gas, 1×1 k-points and 540 eV", "whole_molecule": {"held_by": "1 bond between its N and the face's Hf and 1 hydrogen bond between its H and the face's O", "shortest_distances_Å": {"its N to the face's Hf": 2.35, "its H to the face's O": 2.26}, "its_most_stretched_bond": "N–C, by 4%", "bader_charge_of_the_bound_molecule_e": 0.09, "binding_energy_eV": {"r²SCAN+rVV10": -2.13, "rev-vdW-DF2": -1.85, "optB88-vdW": -2.08, "HSE06-D3(BJ)": -2.3, "ωB97M-V": -2.27, "spread": "0.45 eV (21%)"}, "vibrations": "calculated", "desorption": {"log10_prefactor_per_second_at_250_C": 18.2, "log10_rate_constant_per_second": {"r²SCAN+rVV10": [-5.7, -1.1, 1.9], "rev-vdW-DF2": [-2.4, 1.6, 4.2], "optB88-vdW": [-5.2, -0.7, 2.3], "HSE06-D3(BJ)": [-7.7, -2.8, 0.6], "ωB97M-V": [-7.4, -2.5, 0.8], "spread": [5.3, 4.4, 3.6]}}}, "fastest_reaction_by_r²SCAN+rVV10_at_250_C": {"equation": "aniline → NHPh* + H*, by N–H scission", "doubts": ["Some of these results are doubtful; see the notes after them."], "sort": "scission of its N–H bond", "lengths_at_its_top_Å": {"N–H, parting": 1.37, "H–O, forming": 1.18, "N–Hf, forming": 2.25}, "bader_charge_of_the_gas's_atoms_at_its_end_e": 0.01, "barrier_eV": {"r²SCAN+rVV10": 0.57, "rev-vdW-DF2": 0.52, "optB88-vdW": 0.61, "HSE06-D3(BJ)": 0.66, "ωB97M-V": 0.71, "spread": "0.19 eV (33%)"}, "top_eV": {"r²SCAN+rVV10": -1.57, "rev-vdW-DF2": -1.33, "optB88-vdW": -1.47, "HSE06-D3(BJ)": -1.64, "ωB97M-V": -1.56, "spread": "0.31 eV (20%)"}, "reaction_energy_eV": {"r²SCAN+rVV10": -2.03, "rev-vdW-DF2": -1.72, "optB88-vdW": -1.86, "HSE06-D3(BJ)": -2.17, "ωB97M-V": -2.12, "spread": "0.45 eV (22%)"}, "vibrations": "calculated", "log10_prefactor_per_second_at_250_C": 13.1, "notes_on_the_results": {"doubts": ["By r²SCAN+rVV10 at 250 °C its product mostly falls back, so its rate rests on the assumed further step, and would be higher if that is quicker.", "Its reaction energy is that of a lower form of the product, to which no way was calculated."]}}, "log10_rate_of_the_fastest_reaction_per_site_per_second": {"r²SCAN+rVV10": [-0.1, 0.0, 0.1], "rev-vdW-DF2": [-0.5, -0.3, -0.2], "optB88-vdW": [-1.6, -1.2, -0.9], "HSE06-D3(BJ)": [-0.4, -0.3, -0.1], "ωB97M-V": [-0.7, -0.4, -0.3], "spread": [1.5, 1.2, 1.0]}}}, "inhibitor_layers": {"Ru(0001)": {"form": "a layer of C₆H₆N from aniline, held by N–Ru and C–Ru bonds (aniline → C₆H₆N* + ½ H₂)", "molecules_in_the_cell": 3, "molecules_per_nm2": 1.9, "height_Å": 2.6, "bonds_to_the_face": {"N–Ru": {"for_each_molecule": 1.0, "mean_Å": 2.14}, "C–Ru": {"for_each_molecule": 4.7, "mean_Å": 2.28}}, "share_of_the_face_hidden_from_above": 0.74, "widest_opening_from_above_Å": 3.6, "widest_opening_with_one_missing_Å": 6.8, "energy_of_adding_the_first_eV": {"r²SCAN+rVV10": -2.85, "rev-vdW-DF2": -2.47, "optB88-vdW": -2.26, "spread": "0.59 eV (21%)"}, "loss_by_H₂": {"equation": "C₆H₆N* + H₂ → aniline + H*", "doubts": ["Some of these results are doubtful; see the notes after them."], "top_eV": {"rev-vdW-DF2": -0.07, "optB88-vdW": 0.04}, "note": "In r²SCAN+rVV10 its top is crossed far faster than this, and the rate is set by the escape of what leaves.", "reaction_energy_with_the_by_product_adsorbed_eV": {"rev-vdW-DF2": -0.86, "optB88-vdW": -0.77}, "reaction_energy_with_the_by_product_in_the_gas_eV": {"r²SCAN+rVV10": 1.84, "rev-vdW-DF2": 1.58, "optB88-vdW": 1.45, "spread": "0.39 eV (21%)"}, "vibrations": "calculated", "log10_rate_per_molecule_per_second": {"r²SCAN+rVV10": [-14.5, -9.3, -6.3], "rev-vdW-DF2": [-10.7, -6.8, -4.2], "optB88-vdW": [-9.2, -5.6, -3.2], "spread": [5.3, 3.7, 3.1]}, "notes_on_the_results": {"doubts": ["The layer is crowded, in that its weakest molecule gains 0.5 eV less than a lone one in r²SCAN+rVV10. Any one molecule's loss can relieve that, so a fast loss may only thin the layer."]}}}, "bare HfO₂": {"form": "a layer of C₆H₆N and H from aniline, held by N–Hf bonds (aniline → C₆H₆N* + H*)", "molecules_in_the_cell": 2, "molecules_per_nm2": 1.7, "height_Å": 3.0, "bonds_to_the_face": {"N–Hf": {"for_each_molecule": 1.0, "mean_Å": 2.24}}, "share_of_the_face_hidden_from_above": 0.6, "widest_opening_from_above_Å": 4.1, "widest_opening_with_one_missing_Å": 6.1, "face's_protons_left_in_the_cell": {"O–H": 1}, "energy_of_adding_the_first_eV": {"r²SCAN+rVV10": -2.03, "rev-vdW-DF2": -1.72, "optB88-vdW": -1.86, "HSE06-D3(BJ)": -2.17, "ωB97M-V": -2.12, "spread": "0.45 eV (22%)"}}}, "precursor_on_a_full_layer": {"Ru(0001)": {"cell": "1.57 nm², with 139 atoms in the slab and its layer, 2×2 k-points and a cutoff of 540 eV", "not_searched": ["No further reaction was searched, since in the learned potential the precursor reacts freely with the face itself."], "whole_molecule": {"held_by": "bonding of its C to the face's Ru, bonding of its Ru to the face's Ru, bonding of its O to the face's Ru and hydrogen bonding of its O to an inhibitor's H", "shortest_distances_Å": {"its C to the face's Ru": 1.94}, "height_of_its_Ru_above_the_undisturbed_layer's_highest_heavy_atom_Å": 0.1, "bader_charge_of_the_bound_molecule_e": -1.5, "binding_energy_eV": {"r²SCAN+rVV10": -3.82, "rev-vdW-DF2": -3.33, "optB88-vdW": -3.19, "spread": "0.63 eV (16%)"}, "vibrations": "estimated", "desorption": {"log10_prefactor_per_second_at_250_C": 20.4, "log10_rate_constant_per_second": {"r²SCAN+rVV10": [-24.7, -16.1, -10.2], "rev-vdW-DF2": [-18.9, -11.3, -6.3], "optB88-vdW": [-17.1, -9.9, -5.1], "spread": [7.6, 6.2, 5.1]}}}, "fastest_reaction_by_r²SCAN+rVV10_at_250_C": {"equation": "Ru(tmm)(CO)₃ → Ru(tmm)(CO)₂* + CO*", "doubts": ["Some of these results are doubtful; see the notes after them."], "sort": "scission of its Ru–CO bond", "lengths_at_its_top_Å": {"Ru–C, parting": 2.75}, "barrier_eV": {"r²SCAN+rVV10": 0.11, "rev-vdW-DF2": 0.12, "optB88-vdW": 0.13, "spread": "0.02 eV (18%)"}, "top_eV": {"r²SCAN+rVV10": -3.72, "rev-vdW-DF2": -3.21, "optB88-vdW": -3.06, "spread": "0.66 eV (18%)"}, "reaction_energy_eV": {"r²SCAN+rVV10": -4.05, "rev-vdW-DF2": -3.57, "optB88-vdW": -3.37, "spread": "0.68 eV (17%)"}, "vibrations": "estimated", "log10_prefactor_per_second_at_250_C": 12.9, "notes_on_the_results": {"doubts": ["By r²SCAN+rVV10 at 250 °C its product mostly falls back, so its rate rests on the assumed further step, and would be higher if that is quicker."]}}, "log10_rate_of_the_fastest_reaction_per_site_per_second": {"r²SCAN+rVV10": [2.9, 2.4, 2.0], "rev-vdW-DF2": [2.9, 2.4, 2.1], "optB88-vdW": [2.3, 1.9, 1.6], "spread": [0.6, 0.5, 0.5]}}, "bare HfO₂": {"note": "These take the layer as given, though r²SCAN+rVV10 doesn't show it to stay at 350 °C.", "cell": "1.19 nm², with 121 atoms in the slab and its layer, 1×1 k-points and a cutoff of 540 eV", "not_searched": ["The layer leaves no site for a reaction in which its C bonds to the face's O."], "whole_molecule": {"held_by": "no bond or hydrogen bond, going by distances", "shortest_distances_Å": {"its O to the face's Hf": 3.33}, "height_of_its_Ru_above_the_undisturbed_layer's_highest_heavy_atom_Å": 0.0, "bader_charge_of_the_bound_molecule_e": -0.02, "binding_energy_eV": {"r²SCAN+rVV10": -0.77, "rev-vdW-DF2": -0.64, "optB88-vdW": -0.93, "HSE06-D3(BJ)": -0.9, "ωB97M-V": -0.83, "spread": "0.29 eV (38%)"}, "vibrations": "estimated", "desorption": {"log10_prefactor_per_second_at_250_C": 17.6, "log10_rate_constant_per_second": {"r²SCAN+rVV10": [9.7, 11.2, 12.2], "rev-vdW-DF2": [11.2, 12.5, "at once"], "optB88-vdW": [7.8, 9.7, 11.0], "HSE06-D3(BJ)": [8.1, 9.9, 11.1], "ωB97M-V": [8.9, 10.6, 11.7], "spread": [3.4, 2.8, null]}}}, "fastest_reaction_by_r²SCAN+rVV10_at_250_C": {"equation": "Ru(tmm)(CO)₃ → Ru(tmm)(CO)₂* + CO", "doubts": ["Some of these results are doubtful; see the notes after them."], "sort": "loss of its CO to the gas", "lengths_at_its_top_Å": {"Ru–C, parting": 2.59, "Ru–O, forming": 2.64}, "barrier_eV": {"r²SCAN+rVV10": 1.94, "rev-vdW-DF2": 2.0, "optB88-vdW": 1.89, "HSE06-D3(BJ)": 2.03, "ωB97M-V": 1.83, "spread": "0.20 eV (10%)"}, "top_eV": {"r²SCAN+rVV10": 1.17, "rev-vdW-DF2": 1.36, "optB88-vdW": 0.96, "HSE06-D3(BJ)": 1.13, "ωB97M-V": 1.0, "spread": "0.40 eV (34%)"}, "reaction_energy_with_the_by_product_in_the_gas_eV": {"r²SCAN+rVV10": 0.66, "rev-vdW-DF2": 0.78, "optB88-vdW": 0.51, "HSE06-D3(BJ)": 0.5, "ωB97M-V": 0.38, "spread": "0.40 eV (61%)"}, "desorption_barrier_of_the_by_product_eV": {"r²SCAN+rVV10": 0.12, "rev-vdW-DF2": -0.02, "optB88-vdW": 0.1, "HSE06-D3(BJ)": 0.05, "ωB97M-V": 0.12, "spread": "0.14 eV (117%)"}, "vibrations": "estimated", "log10_prefactor_per_second_at_250_C": 12.9, "notes_on_the_results": {"doubts": ["Its saddle wasn't followed down to the reactants and the products."]}}, "log10_rate_of_the_fastest_reaction_per_site_per_second": {"r²SCAN+rVV10": [-15.4, -12.6, -10.7], "rev-vdW-DF2": [-17.6, -14.4, -12.2], "optB88-vdW": [-12.9, -10.6, -9.0], "HSE06-D3(BJ)": [-14.8, -12.2, -10.3], "ωB97M-V": [-13.3, -10.9, -9.2], "spread": [4.7, 3.8, 3.2]}, "other_reactions": [{"equation": "[C₆H₆N]* + Ru(tmm)(CO)₃ → [C₆H₆N]Ru(tmm)(CO)₂* + CO, where the inhibitor's group is in square brackets", "doubts": ["Some of these results are doubtful; see the notes after them."], "r²SCAN+rVV10": {"top_eV": 1.5, "reaction_energy_with_the_by_product_in_the_gas_eV": 1.02}, "notes_on_the_results": {"doubts": ["Its saddle wasn't followed down to the reactants and the products."]}}]}}, "precursor_on_a_layer_with_one_molecule_missing": {"Ru(0001)": {"cell": "1.57 nm², with 126 atoms in the slab and its layer, 2×2 k-points and a cutoff of 540 eV", "not_searched": ["No further reaction was searched, since in the learned potential the precursor reacts freely with the face itself."], "whole_molecule": {"held_by": "bonding of its C to the face's Ru, bonding of its Ru to the face's Ru and bonding of its O to the face's Ru", "shortest_distances_Å": {"its C to the face's Ru": 1.94}, "height_of_its_Ru_above_the_undisturbed_layer's_highest_heavy_atom_Å": 0.1, "bader_charge_of_the_bound_molecule_e": -1.24, "binding_energy_eV": {"r²SCAN+rVV10": -4.12, "rev-vdW-DF2": -3.48, "optB88-vdW": -3.31, "spread": "0.81 eV (20%)"}, "vibrations": "estimated", "desorption": {"log10_prefactor_per_second_at_250_C": 18.9, "log10_rate_constant_per_second": {"r²SCAN+rVV10": [-30.0, -20.6, -14.3], "rev-vdW-DF2": [-22.3, -14.4, -9.1], "optB88-vdW": [-20.3, -12.8, -7.7], "spread": [9.7, 7.8, 6.6]}}}, "fastest_reaction_by_r²SCAN+rVV10_at_250_C": {"equation": "Ru(tmm)(CO)₃ → Ru(tmm)(CO)₂* + CO*", "doubts": ["Some of these results are doubtful; see the notes after them."], "sort": "scission of its Ru–CO bond", "lengths_at_its_top_Å": {"Ru–C, parting": 2.36}, "barrier_eV": {"r²SCAN+rVV10": 0.18, "rev-vdW-DF2": 0.15, "optB88-vdW": 0.12, "spread": "0.06 eV (33%)"}, "top_eV": {"r²SCAN+rVV10": -3.94, "rev-vdW-DF2": -3.33, "optB88-vdW": -3.19, "spread": "0.75 eV (19%)"}, "reaction_energy_eV": {"r²SCAN+rVV10": -4.14, "rev-vdW-DF2": -3.57, "optB88-vdW": -3.38, "spread": "0.76 eV (18%)"}, "vibrations": "estimated", "log10_prefactor_per_second_at_250_C": 12.9, "notes_on_the_results": {"doubts": ["By r²SCAN+rVV10 at 250 °C its product mostly falls back, so its rate rests on the assumed further step, and would be higher if that is quicker, as when its parts move apart on the metal or one of them desorbs."]}}, "log10_rate_of_the_fastest_reaction_per_site_per_second": {"r²SCAN+rVV10": [0.5, 0.4, 0.4], "rev-vdW-DF2": [1.3, 1.1, 1.0], "optB88-vdW": [1.1, 0.9, 0.8], "spread": [0.8, 0.7, 0.6]}}, "bare HfO₂": {"note": "These take the layer as given, though r²SCAN+rVV10 doesn't show it to stay at 350 °C.", "cell": "1.19 nm², with 107 atoms in the slab and its layer, 1×1 k-points and a cutoff of 540 eV", "not_searched": ["The layer leaves no site for a reaction in which its C bonds to the face's O."], "whole_molecule": {"held_by": "bonding of its O to the face's Hf", "shortest_distances_Å": {"its O to the face's Hf": 2.35}, "height_of_its_Ru_above_the_undisturbed_layer's_highest_heavy_atom_Å": 0.3, "bader_charge_of_the_bound_molecule_e": 0.0, "binding_energy_eV": {"r²SCAN+rVV10": -1.12, "rev-vdW-DF2": -0.85, "optB88-vdW": -1.11, "HSE06-D3(BJ)": -1.14, "ωB97M-V": -1.13, "spread": "0.29 eV (26%)"}, "vibrations": "estimated", "desorption": {"log10_prefactor_per_second_at_250_C": 16.8, "log10_rate_constant_per_second": {"r²SCAN+rVV10": [4.7, 7.0, 8.6], "rev-vdW-DF2": [7.9, 9.6, 10.8], "optB88-vdW": [4.8, 7.1, 8.7], "HSE06-D3(BJ)": [4.5, 6.9, 8.5], "ωB97M-V": [4.6, 7.0, 8.5], "spread": [3.4, 2.7, 2.3]}}}, "fastest_reaction_by_r²SCAN+rVV10_at_250_C": {"equation": "Ru(tmm)(CO)₃ → Ru(tmm)(CO)₂* + CO", "sort": "loss of its CO to the gas", "lengths_at_its_top_Å": {"Ru–C, parting": 2.95, "Ru–O, forming": 2.99}, "barrier_eV": {"r²SCAN+rVV10": 1.42, "rev-vdW-DF2": 1.46, "optB88-vdW": 1.36, "HSE06-D3(BJ)": 1.32, "ωB97M-V": 1.12, "spread": "0.34 eV (24%)"}, "top_eV": {"r²SCAN+rVV10": 0.3, "rev-vdW-DF2": 0.61, "optB88-vdW": 0.25, "HSE06-D3(BJ)": 0.18, "ωB97M-V": -0.01, "spread": "0.62 eV (207%)"}, "reaction_energy_with_the_by_product_in_the_gas_eV": {"r²SCAN+rVV10": 0.32, "rev-vdW-DF2": 0.62, "optB88-vdW": 0.33, "HSE06-D3(BJ)": 0.23, "ωB97M-V": -0.02, "spread": "0.64 eV (200%)"}, "desorption_barrier_of_the_by_product_eV": {"r²SCAN+rVV10": 0.48, "rev-vdW-DF2": 0.4, "optB88-vdW": 0.47, "HSE06-D3(BJ)": 0.43, "ωB97M-V": 0.42, "spread": "0.08 eV (17%)"}, "vibrations": "calculated and estimated", "log10_prefactor_per_second_at_250_C": 12.0, "notes_on_the_results": {"doubts": ["The search met a form of the layer that lies 0.17 eV below the one that it was given, and its energies count from that."]}}, "log10_rate_of_the_fastest_reaction_per_site_per_second": {"r²SCAN+rVV10": [-5.4, -4.4, -3.8], "rev-vdW-DF2": [-9.0, -7.4, -6.4], "optB88-vdW": [-4.8, -3.9, -3.4], "HSE06-D3(BJ)": [-4.0, -3.3, -2.9], "ωB97M-V": [-1.8, -1.5, -1.4], "spread": [7.2, 5.9, 5.0]}, "other_reactions": [{"equation": "[C₆H₆N]* + Ru(tmm)(CO)₃ → [C₆H₆N]Ru(tmm)(CO)₂* + CO, where the inhibitor's group is in square brackets", "doubts": ["Some of these results are doubtful; see the notes after them."], "r²SCAN+rVV10": {"top_eV": 0.53, "reaction_energy_with_the_by_product_in_the_gas_eV": 0.07}, "notes_on_the_results": {"doubts": ["Its saddle wasn't followed down to the reactants and the products.", "The search met a form of the layer that lies 0.17 eV below the one that it was given, and its energies count from that."]}}], "notes_on_the_results": {"doubts": ["The search met a form of the layer that lies 0.17 eV below the one that it was given, and its energies count from that."]}}}, "comparison": {"about": "These are calculated steps on ideal slabs, and no forecast of whether or where a film grows, even where the methods agree. A rule that we built on such steps called 22 of 50 published cases of selective deposition rightly (44%), where always saying “no selectivity” gets 25. What follows comes from the same states as the rates above. The precursor's uptake is how often an empty site gains it for at least a second. Where the bound molecule stays that long, every collision is assumed to count, less any that a calculated saddle before that state turns back. Otherwise it's the collisions times the chance of its likeliest reaction that leaves its central atom there. It has a range where a product can fall back or carry that atom off, or where the whole molecule, if it ignored its neighbours, would fill most sites but leaves within a second, as the further step that uses that state up takes a second or no time. Where r²SCAN+rVV10 has a by-product leave within that second, its calculated exit is the further step, and gives no range. By our own criterion the inhibitor stays where a lone molecule takes the layer's form within 100 s at 100 Pa, and then can't return to the gas within a second. A form that loses an H to a metal, or an acidic one to a bare metallic nitride's N or a metal's adsorbed O (whose hop to the metal is assumed), stays instead unless it's over 0.2 eV uphill in free energy, with that H adsorbed or gone as H₂ at 0.1 Pa, and always where we lack the H's energy. The layer is then taken to be complete, unless heat removes one of its molecules, or takes one over the top of a scission on a metal (other than a β hydrogen's), within a second, which may only thin it, and the precursor then has no rate. Nor has it where a form that wouldn't last crosses such a top, or loses one of two fragments other than H, sooner than it returns to the gas. Otherwise, where no form stays the surface is taken to be clean, though a few molecules may still break there, and where only another form does, whose layer wasn't calculated, the precursor has no rate. A layer is full by our own cut-off on what a further molecule gains, and a missing molecule's site is as it was before the inhibitor came. Further bonds, cross-links and reactions of a molecule's leftover ligands are left out, and only a few sorts of loss were searched. A form that has given off a by-product is assumed not to return, though on a hydroxylated oxide it might, by taking a neighbouring OH's proton.", "the_inhibitor's_fate": {"Ru(0001)": {"note": "These leave out its decomposition, which has no calculated rate.", "r²SCAN+rVV10": ["stays unless it decomposes", "stays unless it decomposes", "stays unless it decomposes"], "rev-vdW-DF2": ["stays unless it decomposes", "stays unless it decomposes", "stays unless it decomposes"], "optB88-vdW": ["stays unless it decomposes", "stays unless it decomposes", "stays unless it decomposes"]}, "bare HfO₂": {"note": "These leave out its decomposition, which has no calculated rate.", "r²SCAN+rVV10": ["stays", "stays", "doesn't stay"], "rev-vdW-DF2": ["stays", "doesn't stay", "doesn't stay"], "optB88-vdW": ["stays", "stays in another form", "doesn't stay"], "HSE06-D3(BJ)": ["stays", "stays", "doesn't stay"], "ωB97M-V": ["stays", "stays", "doesn't stay"]}}, "log10_of_the_precursor's_uptake_on_Ru(0001)_over_that_on_bare HfO₂": {"without the inhibitor": {"r²SCAN+rVV10": ["0.0 to 2.4", "0.0 to 5.6", "0.1 to 6.6"], "rev-vdW-DF2": ["0.2 to 7.5", "0.9 to 9.8", "1.7 to 9.0"], "optB88-vdW": ["0.0 to 5.8", "0.0 to 6.9", "0.3 to 6.6"], "spread": [5.1, 4.2, 2.4]}}, "at_250_C": {"the inhibitor": "By r²SCAN+rVV10, on Ru(0001) the inhibitor stays unless it decomposes, and on bare HfO₂ it stays. On Ru(0001) one more molecule would still lower the free energy, by about 0.2 eV, so a real layer may be denser, and may block better. On Ru(0001) no rate is given for the layer's loss by heat. On bare HfO₂ no rate is given for the layer's loss by heat or H₂. By rev-vdW-DF2, on bare HfO₂ it doesn't stay. By optB88-vdW, on bare HfO₂ it stays in another form. The film's own surface is like Ru(0001), so in this model further doses of the inhibitor would fare on the film as they do there.", "without the inhibitor": "By r²SCAN+rVV10, on Ru(0001) the precursor binds by 4.2 eV and stays, and is assumed to be taken up at every collision, which is an upper limit, as any barrier on its way in is left out. On Ru(0001) its bound state already has a bond far longer than in the gas, and so is partly reacted. On bare HfO₂ the precursor is taken up by reacting (Ru(tmm)(CO)₃ → RuC₇H₆O₃*, with new covalent bonds), at about 10^-1 s⁻¹, or at about 10^4 s⁻¹ if that product, which can fall back, is used up at once. Its calculated uptake is left undecided between the two by all 3 methods."}}, "run_times": {"about": "Measured hours of all the calculations that this pair draws on, most of which other records share. A card is a GPU.", "programs": ["dft", "dft", "PET-MAD-S 1.6.0", "simple-dftd3 1.7"], "r²SCAN+rVV10": {"core_hours": 1281.1}, "rev-vdW-DF2": {"core_hours": 155.05}, "optB88-vdW": {"core_hours": 163.45}, "HSE06-D3(BJ)": {"core_hours": 146.72}, "ωB97M-V": {"core_hours": 509.31, "card_hours": 0.01}, "searches, and other runs": {"core_hours": 490.69, "card_hours": 0.22}}}